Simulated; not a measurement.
{"formula": "Ca2B2O5", "space_group": "P2_1/c", "property": "vacancy", "of": {"defect": "B vacancy", "site": ["B", "4e", 0.3368, 0.5362, 0.3436], "charge": 0}, "method": {"name": "r²SCAN supercell, relaxed in a fixed cell", "program": "dft", "known_error": "In 25 pure metals the vacancy's energy was 0.3 eV from the measured one on average and up to 1.1 eV off, and five vacancies other than O's in compounds with a gap were 0.2 to 1.1 eV too low; no alloy or metallic compound was checked, and of magnetic compounds only two oxides, whose O vacancies were 0.3 and 0.9 eV too high."}, "notes": ["It is in a supercell of 144 atoms that repeats every 9.5 Å.", "In the compound the chemical potential of B is at most its element's, and wherever it is lower, the vacancy costs less by as much.", "Only the neutral defect was calculated, though in a crystal with a gap a charged one may cost less.", "An element's sites are numbered in the order in which the structure lists them.", "The remaining notes are on the crystal's structure and ground state.", "The gap in r²SCAN is typically 20 to 30% too narrow, by our tests."], "caution": "Some of these results are doubtful; see the notes after them.", "values": {"formation_energy_with_its_atom_put_in_its_element_eV": 8.96, "the_same_with_no_atom_moved_eV": 11.02, "element_as": "α-rhombohedral B (space group R-3m)", "change_of_net_moment_muB": 1.0}, "structure": {"cell": {"a": 3.543, "b": 6.344, "c": 19.254, "beta": 92.43}, "sites": [["Ca", "4e", 0.2136, 0.0535, 0.2893], ["Ca", "4e", 0.2517, 0.1905, 0.562], ["B", "4e", 0.3231, 0.7496, 0.0824], ["B", "4e", 0.3368, 0.5362, 0.3436], ["O", "4e", 0.2123, 0.7369, 0.3521], ["O", "4e", 0.259, 0.6919, 0.0152], ["O", "4e", 0.2659, 0.6117, 0.1349], ["O", "4e", 0.2982, 0.0733, 0.7831], ["O", "4e", 0.4684, 0.5464, 0.5962]], "relaxed_in": "r²SCAN", "starting_structure": "a measured one from the Crystallography Open Database"}, "ground_state": {"method": "r²SCAN", "program": "dft", "energy_above_hull_meV_per_atom": 0, "magnetic_order": "none"}, "notes_on_the_results": {"notes": ["Of the sites that DFT relaxed, the cheapest is B2.", "Relaxing moves the nearest atoms: 3 O by between 0.42 Å inwards and 0.23 Å outwards. The distances that shorten by 0.4 Å or more, to under 3.6 Å, are 1 Ca–O from 3.27 to 2.45 Å, 1 O–O from 2.40 to 1.37 Å, 1 Ca–O from 3.99 to 3.43 Å, 1 Ca–O from 4.12 to 3.54 Å, 1 O–O from 3.33 to 2.87 Å, 1 O–O from 3.97 to 3.39 Å and 1 more, which may include new bonds.", "The crystal's gap in r²SCAN is 5.37 eV, and the vacancy leaves 4.0 electrons in it, about 0.7 eV above the valence band (from 0.5 to 1.0 eV in this cell), and 1.0 empty states in it, about 1.9 eV above the valence band.", "Many real oxides, nitrides and halides trap a hole on one or two anions beside a cation's vacancy, and a functional without exact exchange tends to spread it. So such a vacancy's empty levels may lie much deeper in the gap, and nothing here shows that it is a shallow acceptor.", "A learned potential (PET-OMat) gave DFT its first guesses. It also pushed the atoms around this vacancy to look for other minima, and the lowest that it reached in that way led DFT to a higher form. DFT also started from the undistorted crystal, and that gave the form that counts. 12 further starting structures for DFT had a new bond between two of the vacancy's anions, or one anion moved into the empty site. Those gave no clearly lower form. Also relaxed: B2 from a pushed guess, 0.05 eV higher (its largest move is O's 1.29 Å, its shortest new contact is O–O at 1.36 Å and its highest filled level lies about 0.9 eV above the valence band); B1 from a pushed guess, 0.12 eV higher (its largest move is O's 0.95 Å, its shortest new contact is O–O at 1.33 Å and its highest filled level lies about 0.8 eV above the valence band); B2 from a starting structure with bonded anions, 0.72 eV higher (its largest move is O's 0.70 Å, its shortest new contact is O–O at 1.48 Å and its highest filled level lies about 0.5 eV above the valence band); B1 from a starting structure with bonded anions, 0.82 eV higher; B2 from a starting structure with bonded anions, 1.05 eV higher; B1 from a starting structure with bonded anions, 1.24 eV higher; B2 from a starting structure with an anion in the empty site, 2.07 eV higher."]}, "run_times": {"this_property": ["Choice of a supercell: 1 s on 16 vCPUs (AMD EPYC).", "The learned potential PET-OMat, relaxations of a supercell with a vacancy (143 atoms, 2 defect positions): 2.8 min on 16 vCPUs (AMD EPYC).", "r²SCAN relaxation in a fixed cell, 33 runs (4 k-points): from 50 s (143 atoms, 10 steps) to 6.5 min (143 atoms, spin-polarised, 9 steps) on 16 vCPUs, summing to 92 min.", "r²SCAN single point, 35 runs: from 21 s (36 atoms, 64 k-points) to 5.0 min (143 atoms, 16 k-points, spin-polarised) on 16 vCPUs, summing to 61 min.", "r²SCAN single point (36 atoms, 16 k-points): 23 s on 4 vCPUs (Intel Xeon).", "Together these used 42 vCPU-hours.", "Its runs, timed or not, include those on the perfect crystal, but not any shared ones behind its element's energy."]}}